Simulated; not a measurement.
{"formula": "Ba2CaSi4B2O14", "space_group": "I-42m", "property": "large polarons", "method": {"name": "r²SCAN, by Fröhlich's model and Feynman's solution of it, from the band masses, the Born charges and the vibrations at Γ", "program": "dft", "known_error": "In our tests on six simple semiconductors and halides, the electrons' coupling lay within 20% of the value that follows from measurements in five (listed by Devreese, arXiv:cond-mat/0004497) and was half of it in CuCl (whose measured phonon we took from memory), and holes, edges of d or f bands and compounds of Pb, Bi or Po weren't tested."}, "notes": ["Masses are in electron masses, at the polar phonons' energy from each band edge, and α is the Fröhlich coupling. The model leaves out short-range forces, which can trap a carrier whatever its α.", "Here k is in the reciprocal vectors of the cell that is given.", "The remaining notes are on the crystal's structure and ground state.", "The gap in r²SCAN is typically 20 to 30% too narrow, by our tests."], "structure": {"cell": {"a": 10.947, "c": 10.296}, "sites": [["Ba", "8i", 0.2048, 0.2048, 0.4991], ["Ca", "4e", 0, 0, 0.2553], ["Si", "16j", 0.0146, 0.2987, 0.7636], ["B", "8f", 0.167, 0, 0], ["O", "8i", 0.0937, 0.0937, 0.0664], ["O", "16j", 0.0029, 0.1969, 0.3455], ["O", "16j", 0.0604, 0.2462, 0.9023], ["O", "16j", 0.1107, 0.3765, 0.2116]], "relaxed_in": "r²SCAN", "starting_structure": "a measured one from the Crystallography Open Database"}, "values": {"electron_frohlich_coupling": 2.94, "electron_polaron_binding_meV": 176, "electron_polaron_mass_m_e": 1.0, "hole_frohlich_coupling": null, "hole_polaron_binding_meV": null, "hole_polaron_mass_m_e": null, "mean_longitudinal_polar_phonon_meV": 57}, "ground_state": {"method": "r²SCAN", "program": "dft", "energy_above_hull_meV_per_atom": 0, "magnetic_order": "none"}, "notes_on_the_results": {"notes": ["ε∞ is 2.67 and ε₀ is 7.23, and 1/ε∞ − 1/ε₀, as a mean over directions, is 0.236. The longitudinal polar modes that screen most lie between 17 and 144 meV. One mean stands for them only roughly.", "Electrons, at Γ: the conductivity mass is 0.56, and α uses ⟨√m⟩² = 0.55. Summed over the polar modes, α is 2.94, and with a mean phonon of 57 meV the length √(ħ/2mω) is 11.0 Å. The polaron is bound by 176 meV, and its mass is 1.0.", "Holes, at a point near k = (0.59, 0, 0): the conductivity mass is 94, and α uses ⟨√m⟩² = 37. Summed over the polar modes, α is 24.18, and with a mean phonon of 57 meV the length √(ħ/2mω) is 1.3 Å. The polaron is bound by 3730 meV, and its mass is 740000. With the band's anisotropy, the coupling adds to the polaron's mass, to first order, as α = 28.60 would in a round band. By direction and band, the masses run from about 18 to 130 or more, so one mass stands for them only roughly. The polaron's binding and mass are unsure, since so strongly coupled a carrier may well trap itself and hop, which a large polaron's model doesn't describe. None of these numbers for the holes counts as a value, since in some directions their band turns back short of the energy at which its mass is fitted, so that the fitted masses jump from one direction to the next.", "Each band within 0.12 eV of an edge is calculated out to 0.4 Å⁻¹ from it, and interpolated smoothly between the calculated directions. The conductivity mass is from the carriers' mean squared speed in those bands, by Boltzmann's weights. Their kT is set to two fifths of the phonons' energy, so that a parabolic band's current would be carried at that energy.", "For the coupling and the range of masses, a band is taken as a parabola in each direction, which understates α and the polaron's mass where it flattens further out. Where it doesn't reach the phonons' energy, the parabola is fitted where it comes nearest to that, and is rough. In the coupling, a split-off band counts by its Boltzmann factor at 300 K, or is left out if it's over 0.04 eV away and flat in some direction. A polaron's mass is the conductivity mass times the factor that Feynman's whole solution gives for the ellipsoid that best fits its band."]}, "run_times": {"this_property": ["r²SCAN DFPT Γ-point phonons, permittivity and Born charges with their ground state (46 atoms, 3×3×3 k-mesh, further k-points of its own for the field's response): 2.9 min on 16 vCPUs (AMD EPYC).", "r²SCAN single point with band energies, 2 runs (46 atoms, 3×3×3 k-mesh): 48 s (bands at 49 k-points) and 80 s (bands at 98 k-points) on 16 vCPUs (AMD EPYC).", "Together these used 80 vCPU-minutes."]}}